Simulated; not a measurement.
{"material": "amorphous SiO₂/largely crystalline HfO₂ with an oxide layer of 75% Ac and 25% Y", "family": "dipole layers between amorphous silica and largely crystalline hafnia", "design": {"dopant": "Y", "codopant": "Ac", "share": 75}, "added_cations_1e14_per_cm2": {"Ac": 5.44, "Y": 1.81}, "method": "Learned potentials made this structure. NEP89 quenched the two films, and PET-MAD relaxed them, and then, with every mass set to 25 u, melted the middle of the stack at 5000 K, held it at 3200 K for 4.5 ps, cooled it to 1400 K in 9 ps and then to 100 K, and relaxed it. r²SCAN at 500 eV (PAW, Γ point, dipole correction) then relaxed it for up to 12 steps, towards 0.12 eV/Å. Atoms tagged 0 stayed where the potentials put them, and those tagged 2 moved as one body. The undoped stacks' and crystalline oxides' values were calculated beforehand in the DFT code, with the same PAW files. A threshold shift is the vacuum step of a blank, which is the same stack with a layer of HfO₂, less this stack's.", "check_against_measurements": "This method missed its check: for six elements, differences between mean shifts were 0.32 V off, where 0.25 was allowed and predicting no change gives 0.44. That supports a large change's direction, and not its size. The other quantities are unchecked. No measured shift was compared for Ac. Measured with Y alone, in other stacks: −0.14 V for 0.1 nm of its oxide, and −0.22 V for 0.7 nm (Zheng et al., IEEE Transactions on Electron Devices, 2022).", "limits": "There is no silicon channel, gate metal or fixed charge, and the layer was put at the interface by hand. The potentials have no explicit long-range electrostatics. PET-MAD's energies favour large dipoles more than r²SCAN's do, so it probably exaggerates differences between layers. The slab's free faces can set its gap. The melt's height is fixed by an assumed volume for each oxide, which the added thickness mostly repeats.", "note": "This is one small glass. Its step scatters from glass to glass by 0.6 to 1.2 V, depending on the layer, so only the mean of many is a prediction. A state's shares are as the DFT code divides it among the atoms, and another division would give other shares.", "zero_of_the_shifts": "The blank only adds HfO₂ to HfO₂, which should shift nothing, yet its vacuum step lies 0.26 ± 0.05 V from that of the stack with no layer, for an unknown cause. So the zero of these shifts is unsure by about that much, and those from the blank were mostly more negative than the measured ones.", "threshold_shift_of_all_cells_V": {"mean": -0.555, "standard_error": 0.07, "cells": 128, "mean_from_the_stack_with_no_layer": -0.291}, "r2SCAN": {"vacuum_step_hafnia_less_silica_eV": -0.007, "slab_gap_eV": 3.881, "highest_filled_state_shares": {"O": 0.95, "Si": 0.0, "Hf": 0.05, "Ac": 0.0, "Y": 0.0}, "lowest_empty_state_shares": {"O": 0.67, "Si": 0.13, "Hf": 0.03, "Ac": 0.08, "Y": 0.09}, "threshold_shift_V": -1.537, "largest_force_left_eV_per_angstrom": 0.074, "dopants": {"Ac": {"effective_coordination_number": 5.69, "oxygen_bond_angstrom": 2.527, "share_of_its_oxygens_on_Si": 0.64, "share_of_its_oxygens_on_Hf": 0.45}, "Y": {"effective_coordination_number": 4.88, "oxygen_bond_angstrom": 2.217, "share_of_its_oxygens_on_Si": 0.64, "share_of_its_oxygens_on_Hf": 0.36}}, "Si_O_Si_bridges": 39, "oxygens_on_one_Si": 18, "O_O_bonds": 0}, "structure_from_the_learned_potentials": {"cell_angstrom": [10.5, 10.5, 30.0], "elements": "O Si Si Si O O O Si O O O O O O O Si O O Si Si O O Si O O Si O O Si O Si O Si O Si O O O Si O O O O O Si Si O O O Si O O O O Si O O Si O O O O O Si O Si O Si Si Si O O O O O Hf O Hf O O Hf Hf Hf Hf Hf O O O Hf O O O O Hf O Hf O O O O O O O O O O O O O Hf O Hf Hf O Hf Hf O O O O Hf Hf O O O Hf O O Hf O Hf Hf Hf O O O Hf O O O O Hf O O O Ac Ac O Ac Ac Ac Y Ac O O O O O O O Y O O O", "tags": "11101010011010101100010010001110100001111110111101101010100001010011101011112111111121212122222122121222122212212221111121112221112222112212212111111111111111111111", "positions_angstrom": [[8.546, 5.83, 13.572], [8.01, 5.936, 12.031], [2.388, 8.346, 11.484], [6.634, 8.382, 7.699], [5.347, 10.365, 11.215], [3.826, 2.789, 9.014], [6.499, 6.525, 12.075], [9.465, 2.589, 8.467], [0.504, 2.255, 8.003], [8.605, 7.198, 15.823], [8.961, 6.852, 11.034], [0.215, 10.23, 7.96], [7.742, 4.46, 11.371], [9.564, 5.928, 6.279], [2.794, 9.838, 10.962], [0.152, 10.073, 6.325], [0.218, 3.14, 11.87], [7.756, 9.315, 12.212], [8.408, 1.641, 6.03], [4.251, 2.934, 7.474], [5.741, 6.997, 7.701], [1.969, 8.524, 13.072], [5.97, 5.375, 7.622], [7.142, 5.053, 6.558], [7.443, 1.256, 12.979], [5.689, 0.572, 6.292], [8.088, 7.968, 7.156], [10.138, 7.206, 8.59], [0.391, 1.544, 11.57], [1.475, 5.101, 13.132], [6.484, 3.997, 10.458], [8.391, 1.663, 7.665], [3.844, 3.172, 10.597], [6.766, 9.087, 9.141], [2.854, 0.858, 6.338], [1.548, 0.157, 5.666], [4.211, 0.313, 5.622], [1.15, 1.071, 10.194], [10.385, 6.837, 10.176], [9.055, 10.243, 14.538], [6.327, 2.458, 10.205], [10.449, 2.097, 14.714], [2.537, 4.013, 10.966], [4.683, 4.481, 7.175], [7.724, 6.1, 15.039], [2.757, 9.409, 14.171], [6.756, 3.612, 17.948], [9.301, 2.228, 9.987], [3.076, 2.492, 6.413], [8.48, 0.012, 13.064], [0.464, 5.373, 10.523], [6.43, 4.784, 9.058], [4.99, 4.248, 11.195], [9.149, 4.119, 8.07], [7.856, 3.364, 16.814], [2.651, 0.53, 7.948], [1.879, 0.024, 14.996], [9.586, 7.378, 7.056], [9.504, 0.503, 5.631], [8.792, 3.213, 5.631], [6.974, 1.133, 5.441], [3.849, 1.873, 11.591], [6.045, 9.573, 6.786], [3.893, 0.253, 11.7], [5.433, 1.809, 7.329], [8.686, 4.574, 6.576], [1.532, 1.239, 12.771], [1.427, 1.525, 14.365], [1.153, 4.452, 11.681], [1.196, 0.878, 8.582], [9.689, 0.512, 11.976], [10.424, 8.464, 6.159], [7.291, 5.192, 20.362], [4.845, 2.562, 20.963], [1.281, 10.155, 20.102], [9.181, 5.225, 20.931], [10.12, 1.244, 22.744], [3.12, 3.574, 20.369], [7.368, 6.624, 18.228], [2.693, 8.059, 18.535], [6.143, 0.343, 17.539], [6.52, 3.281, 20.109], [10.13, 8.839, 20.398], [6.569, 10.111, 20.612], [6.62, 5.024, 24.132], [6.596, 8.984, 19.018], [4.871, 8.976, 24.496], [6.028, 9.115, 16.49], [4.871, 7.608, 23.026], [3.415, 8.396, 15.231], [3.115, 3.773, 22.546], [6.619, 6.491, 22.738], [10.123, 3.773, 22.549], [10.119, 5.022, 24.135], [3.117, 1.244, 22.741], [9.374, 0.95, 16.154], [4.867, 3.726, 24.497], [1.372, 8.972, 24.498], [8.716, 7.334, 20.958], [10.118, 6.492, 22.742], [4.862, 1.574, 16.497], [1.372, 3.725, 24.509], [1.369, 0.915, 24.559], [8.369, 0.918, 24.558], [2.96, 2.791, 18.464], [8.366, 6.17, 24.556], [6.626, 3.771, 22.549], [4.87, 0.916, 24.551], [9.362, 2.926, 17.244], [4.87, 2.357, 23.025], [6.627, 9.02, 22.543], [3.069, 9.089, 20.351], [1.369, 7.607, 23.023], [1.368, 6.169, 24.556], [8.37, 7.609, 23.024], [8.183, 8.193, 17.554], [4.75, 7.592, 20.817], [4.985, 4.625, 19.538], [2.375, 2.534, 15.215], [1.326, 7.654, 20.847], [10.12, 10.269, 24.129], [1.341, 6.469, 18.768], [1.45, 2.59, 20.907], [2.493, 5.33, 19.78], [3.121, 6.493, 22.742], [6.622, 10.272, 24.128], [10.122, 9.021, 22.542], [8.749, 10.31, 20.471], [5.882, 6.477, 19.542], [8.466, 2.971, 20.825], [1.369, 2.36, 23.032], [8.372, 2.361, 23.03], [3.119, 10.268, 24.128], [8.375, 3.727, 24.507], [4.133, 10.123, 18.03], [10.266, 5.238, 19.401], [3.118, 5.021, 24.133], [6.623, 1.243, 22.738], [10.001, 8.041, 18.518], [4.871, 6.169, 24.559], [8.373, 8.975, 24.499], [4.258, 8.333, 17.084], [3.119, 9.02, 22.541], [4.616, 10.277, 20.706], [6.607, 1.264, 19.346], [4.325, 4.303, 17.091], [4.393, 5.835, 13.346], [0.495, 0.826, 17.301], [0.402, 4.531, 15.338], [10.22, 1.664, 19.596], [5.518, 1.866, 14.204], [2.695, 1.092, 17.216], [7.62, 0.635, 10.219], [7.436, 1.983, 15.981], [4.775, 3.981, 14.618], [1.047, 7.87, 10.705], [6.168, 6.363, 14.856], [8.054, 4.611, 15.757], [4.8, 6.575, 17.749], [8.232, 10.336, 17.371], [6.042, 8.352, 11.096], [1.701, 5.583, 16.949], [3.79, 7.518, 11.453], [3.872, 10.346, 13.338]]}, "structure_after_r2SCAN": {"cell_angstrom": [10.5, 10.5, 30.0], "elements": "O Si Si Si O O O Si O O O O O O O Si O O Si Si O O Si O O Si O O Si O Si O Si O Si O O O Si O O O O O Si Si O O O Si O O O O Si O O Si O O O O O Si O Si O Si Si Si O O O O O Hf O Hf O O Hf Hf Hf Hf Hf O O O Hf O O O O Hf O Hf O O O O O O O O O O O O O Hf O Hf Hf O Hf Hf O O O O Hf Hf O O O Hf O O Hf O Hf Hf Hf O O O Hf O O O O Hf O O O Ac Ac O Ac Ac Ac Y Ac O O O O O O O Y O O O", "tags": "11101010011010101100010010001110100001111110111101101010100001010011101011112111111121212122222122121222122212212221111121112221112222112212212111111111111111111111", "positions_angstrom": [[8.503, 5.621, 13.466], [7.982, 5.792, 11.935], [2.375, 8.244, 11.358], [6.634, 8.382, 7.699], [5.331, 10.256, 11.177], [3.826, 2.789, 9.014], [6.479, 6.375, 11.931], [9.465, 2.589, 8.467], [0.504, 2.255, 8.003], [8.58, 6.912, 15.672], [8.969, 6.698, 10.975], [0.215, 10.23, 7.96], [7.748, 4.305, 11.297], [9.564, 5.928, 6.279], [2.762, 9.74, 10.823], [0.152, 10.073, 6.325], [0.193, 3.074, 11.904], [7.782, 9.144, 12.055], [8.408, 1.641, 6.03], [4.251, 2.934, 7.474], [5.741, 6.997, 7.701], [1.905, 8.407, 12.922], [5.97, 5.375, 7.622], [7.142, 5.053, 6.558], [7.466, 1.055, 12.872], [5.689, 0.572, 6.292], [8.088, 7.968, 7.156], [10.138, 7.206, 8.59], [0.361, 1.482, 11.538], [1.392, 5.12, 13.018], [6.455, 3.916, 10.413], [8.391, 1.663, 7.665], [3.833, 3.09, 10.599], [6.766, 9.087, 9.141], [2.854, 0.858, 6.338], [1.548, 0.157, 5.666], [4.211, 0.313, 5.622], [1.181, 1.066, 10.177], [10.381, 6.711, 10.128], [9.047, 9.934, 14.403], [6.276, 2.398, 10.078], [10.312, 1.853, 14.559], [2.534, 3.926, 10.989], [4.683, 4.481, 7.175], [7.614, 5.881, 14.901], [2.7, 9.25, 14.037], [6.553, 3.287, 17.726], [9.345, 2.205, 9.985], [3.076, 2.492, 6.413], [8.502, -0.192, 12.951], [0.458, 5.227, 10.386], [6.43, 4.784, 9.058], [4.985, 4.146, 11.189], [9.149, 4.119, 8.07], [7.684, 3.096, 16.619], [2.651, 0.53, 7.948], [1.797, -0.178, 14.875], [9.586, 7.378, 7.056], [9.504, 0.503, 5.631], [8.792, 3.213, 5.631], [6.974, 1.133, 5.441], [3.822, 1.752, 11.523], [6.045, 9.573, 6.786], [3.854, 0.128, 11.602], [5.433, 1.809, 7.329], [8.686, 4.574, 6.576], [1.519, 1.145, 12.71], [1.332, 1.355, 14.309], [1.116, 4.378, 11.617], [1.196, 0.878, 8.582], [9.712, 0.372, 11.884], [10.424, 8.464, 6.159], [7.155, 4.842, 20.096], [4.697, 2.195, 20.717], [1.167, 9.787, 19.85], [9.03, 4.867, 20.687], [9.975, 0.878, 22.485], [2.986, 3.23, 20.146], [7.267, 6.279, 17.965], [2.573, 7.726, 18.269], [6.015, 0.038, 17.314], [6.353, 2.942, 19.845], [10.016, 8.505, 20.154], [6.446, 9.768, 20.392], [6.475, 4.657, 23.873], [6.479, 8.579, 18.858], [4.726, 8.609, 24.238], [5.993, 8.748, 16.346], [4.726, 7.241, 22.767], [3.375, 8.181, 15.029], [2.971, 3.406, 22.288], [6.475, 6.125, 22.479], [9.978, 3.406, 22.29], [9.974, 4.655, 23.876], [2.973, 0.877, 22.482], [9.242, 0.693, 15.988], [4.722, 3.36, 24.238], [1.228, 8.606, 24.239], [8.583, 6.977, 20.708], [9.974, 6.125, 22.483], [4.696, 1.155, 16.239], [1.227, 3.359, 24.25], [1.224, 0.548, 24.3], [8.225, 0.552, 24.299], [2.813, 2.322, 18.332], [8.221, 5.804, 24.297], [6.482, 3.404, 22.29], [4.726, 0.55, 24.292], [9.189, 2.673, 17.067], [4.725, 1.991, 22.766], [6.482, 8.654, 22.284], [2.972, 8.735, 20.097], [1.224, 7.24, 22.765], [1.224, 5.802, 24.297], [8.226, 7.242, 22.765], [8.042, 7.895, 17.364], [4.594, 7.22, 20.561], [4.823, 4.293, 19.355], [2.213, 2.349, 15.217], [1.201, 7.275, 20.59], [9.975, 9.902, 23.87], [1.177, 6.171, 18.515], [1.309, 2.262, 20.699], [2.366, 4.928, 19.359], [2.977, 6.126, 22.483], [6.477, 9.906, 23.869], [9.977, 8.655, 22.283], [8.63, 9.952, 20.234], [5.77, 6.126, 19.284], [8.297, 2.623, 20.583], [1.224, 1.993, 22.774], [8.227, 1.995, 22.772], [2.974, 9.902, 23.869], [8.23, 3.36, 24.249], [4.069, 9.745, 17.884], [10.138, 4.894, 19.191], [2.974, 4.655, 23.874], [6.478, 0.877, 22.48], [9.894, 7.7, 18.285], [4.727, 5.802, 24.3], [8.228, 8.609, 24.24], [4.195, 7.994, 16.882], [2.974, 8.654, 22.282], [4.5, 9.92, 20.526], [6.453, 0.912, 19.119], [3.902, 3.996, 16.9], [4.258, 5.741, 13.244], [0.353, 0.516, 17.104], [0.109, 4.368, 15.079], [10.082, 1.364, 19.369], [5.454, 1.74, 14.019], [2.562, 0.665, 17.08], [7.624, 0.594, 10.233], [7.304, 1.715, 15.771], [4.604, 3.84, 14.493], [1.053, 7.727, 10.609], [6.1, 6.248, 14.675], [7.874, 4.351, 15.559], [4.689, 6.229, 17.516], [8.109, 10.061, 17.198], [6.035, 8.241, 11.041], [1.52, 5.338, 16.687], [3.782, 7.438, 11.318], [3.809, 10.195, 13.229]]}, "run_times": ["melt and quench of 2 cells with the learned potential PET-MAD, 64 runs (164 atoms): 2,298 to 8,428 s each on 4 vCPUs (AMD EPYC, Intel Xeon).", "r²SCAN relaxation, 128 runs (164 atoms): 363 to 3,059 s each on 16 vCPUs (AMD EPYC, Intel Xeon).", "HSE06 single point, 4 runs (164 atoms): 1,008 to 1,417 s each on 16 vCPUs (AMD EPYC, Intel Xeon)."]}